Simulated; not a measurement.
{"formula": "Ag(OH)F", "space_group": "P2_12_12_1", "property": "relaxed structure and formation energy", "method": {"name": "r²SCAN", "program": "dft", "known_error": "On oxides and halides in our tests, it missed measured formation enthalpies by 0.07 eV per atom and volumes by 1% on average. Its competing phases and elements may have used any of our builds. Put on one zero, their energies agreed within 0.13 meV per atom in nine of ten, but about one magnetic run in fifty ended in another state."}, "notes": ["A learned potential took the relaxation's first steps, and DFT finished it. No distortion of lower symmetry was looked for, except any that an order of spins or orbitals brings, so the crystal may be unstable against one.", "The hull is built from a list of measured and predicted phases of these elements, in the same method. Most of those were relaxed by a learned potential and then loosely by DFT, which in a few left the potential's cell as it was.", "In our tests the cohesive energies of 22 transition metals missed by 0.4 eV per atom on average, and a compound carries its elements' errors in proportion.", "The formation energy leaves out zero-point energy, which matters with so much hydrogen.", "The formation energy is relative to fcc Ag, O₂ molecules, H₂ molecules and F₂ molecules.", "Our list of phases has no other structure of this formula, so none was compared.", "r²SCAN can choose the wrong magnetic order, or give one to a crystal that really has none."], "caution": "Some of these results are doubtful; see the notes after them.", "structure": {"cell": {"a": 4.866, "b": 5.37, "c": 6.668}, "sites": [["Ag", "4a", 0.232, 0.0257, 0.1277], ["O", "4a", 0.0028, 0.3709, 0.1217], ["H", "4a", 0.1576, 0.4926, 0.1107], ["F", "4a", 0.0844, 0.3326, 0.6214]], "relaxed_in": "r²SCAN", "before_relaxation": {"source": "a guess, made by putting other elements into another crystal's structure, and relaxing or resizing it with learned potentials", "space_group": "P2_12_12_1", "cell": {"a": 4.879, "b": 5.354, "c": 6.671}, "sites": [["Ag", "4a", 0.2343, 0.0292, 0.1271], ["O", "4a", 0.0002, 0.3709, 0.1248], ["H", "4a", 0.1556, 0.4926, 0.1143], ["F", "4a", 0.0884, 0.3367, 0.6186]]}}, "values": {"formation_energy_eV_per_atom": -0.969, "energy_above_hull_meV_per_atom": 6, "cohesive_energy_eV_per_atom": 3.2, "band_gap_eV": 0.11, "gap_is_direct": false, "least_direct_gap_eV": 0.16, "density_g_per_cm3": 5.48, "volume_Å3_per_atom": 10.89, "magnetic_order": "antiferromagnetic", "kind_of_order_is_decided_in_this_method": true, "net_moment_μB_per_formula_unit": 0.0, "dimensions_of_bonding": 3, "is_polar": false, "nearest_neighbours_Å": {"O–H": 1.0, "H–F": 1.57, "Ag–F": 2.12}, "neighbours": {"Ag": "3 F (1 at 2.12, 1 at 2.49 and 1 at 2.51 Å) and 3 O (1 at 2.16 and 2 at 2.19 Å) [AgF₃O₃ octahedron, uneven bonds, angles 83 to 96°]", "O": "1 H at 1.00 Å and 3 Ag (1 at 2.16 and 2 at 2.19 Å)", "H": "1 O at 1.00 Å, facing 1 F at 1.57 Å (O–H···F 172°)", "F": "1 H at 1.57 Å (bonded to another atom) and 3 Ag (1 at 2.12, 1 at 2.49 and 1 at 2.51 Å)"}, "shortest_distances_of_other_pairs_Å": {"Ag–Ag": 3.35}, "lowest_mixture_of_other_formulas": [{"formula": "AgF", "space_group": "P6_3/mmc", "share_of_atoms": 0.5, "formation_energy_eV_per_atom": -1.159, "structure_is_from": "our own calculations"}, {"formula": "H2O", "space_group": "Cmc2_1", "share_of_atoms": 0.375, "formation_energy_eV_per_atom": -1.045, "structure_is_from": "the Materials Project"}, {"formula": "O2", "space_group": "C2/m", "share_of_atoms": 0.125, "formation_energy_eV_per_atom": -0.028, "structure_is_from": "the Materials Project"}], "energy_above_that_mixture_meV_per_atom": 6}, "notes_on_the_results": {"notes": ["Through its 3 O and 3 F, Ag shares edges with 2 Ag, and corners with 8 Ag (Ag–O/F–Ag 123 to 131°).", "The AgF in the mixture lies 20 meV per atom below a measured form, which is in space group Fm-3m (COD 9008598).", "The relaxed crystal is itself among the listed phases, one built by analogy with a form of HgOHF.", "The band gap is indirect, from a point near k = (0.24, 0.16, 0) to the zone-boundary point k = (0.5, 0.5, 0). The least direct gap lies at the zone-boundary point k = (0.5, 0.5, 0). Here k is in the reciprocal axes of the conventional cell.", "Without a U, the gap in r²SCAN of a compound with moments on an open d shell can be several times too narrow."]}, "run_times": {"relaxation_and_ground_state": ["The learned potential PET-MAD, first guess at the structure, which DFT may not use (16 atoms): 10 s on 4 vCPUs (AMD EPYC).", "r²SCAN single point, 5 runs (16 atoms): from 17 s (108 k-points, light settings) to 41 s (120 k-points, spin-polarised, light settings) on 4 vCPUs (Intel Xeon), summing to 2.4 min.", "r²SCAN single point, 13 runs: from 14 s (16 atoms, 120 k-points, spin-polarised, light settings) to 2.0 min (32 atoms, 240 k-points, spin-polarised) on 16 vCPUs (Intel Xeon), summing to 7.7 min.", "r²SCAN relaxation, 3 runs: from 22 s (16 atoms, 200 k-points, 6 steps) to 50 s (32 atoms, 54 k-points, spin-polarised, 8 steps) on 16 vCPUs (Intel Xeon), summing to 1.9 min.", "r²SCAN single point (16 atoms, 120 k-points, spin-polarised, light settings): 72 s on 16 vCPUs (Intel Xeon).", "r²SCAN single point with band energies, 4 runs (16 atoms, 480 k-points, spin-polarised): from 26 s (bands at 6 k-points) to 2.0 min (bands at 227 k-points) on 16 vCPUs, summing to 4.3 min.", "Together these used 4.2 vCPU-hours."]}}